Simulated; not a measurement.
{"material": "amorphous SiO₂/largely crystalline HfO₂ with an oxide layer of 75% P and 25% Pr", "family": "dipole layers between amorphous silica and largely crystalline hafnia", "design": {"dopant": "P", "codopant": "Pr", "share": 25}, "added_cations_1e14_per_cm2": {"P": 5.44, "Pr": 1.81}, "method": "Learned potentials made this structure. NEP89 quenched the two films, and PET-MAD relaxed them, and then, with every mass set to 25 u, melted the middle of the stack at 5000 K, held it at 3200 K for 4.5 ps, cooled it to 1400 K in 9 ps and then to 100 K, and relaxed it. r²SCAN in our DFT code at 500 eV (PAW, Γ point, dipole correction) then relaxed it for up to 12 steps, towards 0.12 eV/Å. Atoms tagged 0 stayed where the potentials put them, and those tagged 2 moved as one body. The undoped stacks' and crystalline oxides' values were calculated beforehand in our DFT code, with the same PAW files. A threshold shift is the vacuum step of a blank, which is the same stack with a layer of HfO₂, less this stack's. The learned potential is poor for open 4f shells, so it melted La in place of Pr, and only the DFT relaxation tells the two apart. There Pr is trivalent, with its 4f electrons held in the core, so their levels are left out of the gap. In trials with P alone, no chain of bonds joined the silica to the hafnia in 3 of 16 cells. The shift of such a cell is that of two separate faces with the oxide between them, and not of a bonded gate stack.", "check_against_measurements": "This method missed its check: for six elements, differences between mean shifts were 0.32 V off, where 0.25 was allowed and predicting no change gives 0.44. That supports a large change's direction, and not its size. The other quantities are unchecked. No measured shift was compared for P. No measured shift was compared for Pr.", "limits": "There is no silicon channel, gate metal or fixed charge, and the layer was put at the interface by hand. The potentials have no explicit long-range electrostatics. PET-MAD's energies favour large dipoles more than r²SCAN's do, so it probably exaggerates differences between layers. The slab's free faces can set its gap. The melt's height is fixed by an assumed volume for each oxide, which the added thickness mostly repeats.", "note": "This is one small glass. Its step scatters from glass to glass by 0.6 to 1.2 V, depending on the layer, so only the mean of many is a prediction. A state's shares are as our DFT code divides it among the atoms, and another division would give other shares.", "caution": "Some of these results are doubtful; see the notes after them.", "zero_of_the_shifts": "The blank only adds HfO₂ to HfO₂, which should shift nothing, yet its vacuum step lies 0.26 ± 0.05 V from that of the stack with no layer, for an unknown cause. So the zero of these shifts is unsure by about that much, and those from the blank were mostly more negative than the measured ones.", "threshold_shift_of_all_cells_V": {"mean": -0.481, "standard_error": 0.098, "cells": 127, "mean_from_the_stack_with_no_layer": -0.208}, "r2SCAN": {"vacuum_step_hafnia_less_silica_eV": -0.663, "slab_gap_eV": 4.174, "highest_filled_state_shares": {"O": 0.94, "Si": 0.0, "Hf": 0.05, "P": 0.0, "Pr": 0.01}, "lowest_empty_state_shares": {"O": 0.39, "Si": 0.0, "Hf": 0.61, "P": 0.0, "Pr": 0.0}, "threshold_shift_V": -0.964, "largest_force_left_eV_per_angstrom": 0.084, "dopants": {"P": {"effective_coordination_number": 3.88, "oxygen_bond_angstrom": 1.537, "share_of_its_oxygens_on_Si": 0.18, "share_of_its_oxygens_on_Hf": 0.55}, "Pr": {"effective_coordination_number": 5.7, "oxygen_bond_angstrom": 2.412, "share_of_its_oxygens_on_Si": 0.0, "share_of_its_oxygens_on_Hf": 0.73}}, "Si_O_Si_bridges": 45, "oxygens_on_one_Si": 6, "O_O_bonds": 0}, "structure_from_the_learned_potentials": {"cell_angstrom": [10.5, 10.5, 30.0], "elements": "O O O Si O Si Si Si O O O O O O Si O Si Si O O O O O O Si O Si O O Si Si Si O Si O O O Si Si O O O O O O O O Si O O O Si O Si O O O O O O Si O Si O Si O Si O Si O Si O O O O O O O Hf O O O O O O Hf Hf Hf O Hf O Hf O O Hf O O O O O O O O O O Hf O O Hf O O O O Hf O Hf Hf O O O O Hf O Hf O O Hf O O O Hf Hf O O Hf Hf Hf Hf O Hf Hf O O Hf P O P O O Pr O O O Pr O P O O P O O O O O O O P O O P", "tags": "10100011111111100111100011000101010111110011101110101110000000100111000011211211212212221111122212121121122211221111222221211221111121222221222111111111111111111111111111", "positions_angstrom": [[7.202, 5.825, 10.334], [4.009, 0.845, 5.721], [1.401, 1.294, 11.888], [4.506, 9.771, 5.836], [3.148, 3.468, 6.189], [2.521, 4.906, 6.785], [3.233, 4.871, 9.706], [9.23, 2.972, 9.173], [6.104, 0.795, 13.213], [9.802, 5.595, 10.792], [9.457, 2.116, 12.262], [10.264, 8.996, 12.941], [1.909, 5.576, 10.284], [6.379, 8.336, 14.13], [4.75, 1.351, 12.574], [4.399, 2.02, 8.081], [7.486, 9.611, 6.028], [3.906, 1.936, 9.687], [3.736, 0.114, 12.398], [2.991, 0.601, 9.931], [7.335, 9.365, 12.0], [7.993, 0.663, 5.886], [10.472, 0.589, 6.271], [8.596, 8.468, 5.614], [7.419, 9.933, 10.519], [4.592, 5.468, 10.318], [9.773, 7.464, 6.169], [3.448, 8.718, 5.125], [9.188, 4.302, 8.299], [2.471, 0.164, 11.415], [3.411, 1.947, 6.784], [8.354, 5.77, 11.477], [0.634, 7.739, 5.28], [0.383, 2.504, 11.57], [2.069, 1.305, 7.442], [1.948, 9.165, 11.577], [0.997, 6.721, 12.406], [6.776, 7.972, 12.616], [0.787, 5.417, 11.425], [8.126, 3.32, 10.288], [2.666, 6.396, 6.077], [0.243, 10.16, 8.667], [8.544, 9.163, 9.655], [3.047, 3.286, 9.938], [0.915, 3.951, 12.12], [9.349, 5.873, 6.097], [5.981, 9.835, 9.756], [0.702, 8.205, 11.825], [0.119, 8.042, 10.34], [8.902, 1.745, 8.165], [4.877, 1.975, 11.051], [9.834, 4.478, 6.81], [5.625, 7.48, 11.563], [8.015, 2.302, 11.533], [0.118, 2.643, 9.959], [1.863, 9.152, 6.965], [10.144, 7.732, 7.746], [6.03, 9.548, 5.255], [9.42, 3.087, 6.005], [0.948, 4.583, 6.959], [9.185, 1.55, 6.565], [3.348, 5.159, 8.142], [5.757, 6.574, 10.213], [7.209, 9.273, 7.591], [2.166, 7.961, 5.851], [7.707, 0.971, 10.729], [9.99, 8.762, 9.042], [8.487, 4.646, 12.674], [1.078, 0.036, 7.327], [4.611, 9.432, 7.434], [5.838, 8.989, 8.389], [5.655, 7.423, 8.777], [6.121, 4.007, 16.725], [5.914, 0.702, 21.265], [1.767, 4.273, 24.822], [6.347, 9.632, 18.865], [4.037, 6.431, 19.821], [4.206, 0.764, 24.872], [7.549, 2.845, 16.573], [5.859, 2.365, 19.022], [1.802, 2.527, 22.866], [6.622, 5.882, 19.054], [1.766, 0.773, 24.819], [7.018, 7.768, 24.823], [0.507, 9.535, 19.301], [5.643, 4.267, 23.349], [0.395, 4.27, 23.347], [8.312, 6.016, 24.447], [3.114, 4.096, 20.358], [10.017, 0.817, 19.048], [2.973, 0.889, 20.184], [1.957, 9.669, 20.754], [3.113, 7.809, 21.501], [4.208, 4.266, 24.873], [5.643, 0.766, 23.35], [9.456, 0.769, 24.875], [9.405, 5.848, 19.502], [1.804, 9.518, 22.865], [8.433, 3.763, 20.368], [9.459, 4.268, 24.873], [2.087, 0.882, 15.117], [5.605, 7.969, 21.088], [9.775, 2.521, 23.057], [2.421, 9.827, 17.067], [0.734, 4.359, 21.206], [8.31, 9.516, 24.448], [9.78, 9.521, 23.059], [4.526, 2.516, 23.059], [7.094, 9.615, 20.61], [6.04, 4.235, 21.221], [7.053, 6.019, 22.864], [9.778, 6.019, 23.054], [8.901, 4.676, 17.049], [6.902, 2.444, 20.674], [0.667, 7.742, 21.247], [9.772, 3.977, 18.8], [8.308, 2.518, 24.45], [4.528, 9.515, 23.057], [7.054, 9.513, 22.866], [7.018, 4.27, 24.82], [1.768, 7.767, 24.816], [6.574, 10.264, 14.757], [1.804, 6.015, 22.861], [2.143, 5.829, 20.831], [9.065, 8.022, 17.799], [4.528, 6.016, 23.057], [0.392, 0.772, 23.349], [8.268, 7.88, 20.701], [0.642, 0.736, 21.239], [0.591, 2.433, 19.308], [9.933, 7.752, 19.625], [1.946, 2.532, 20.788], [9.46, 7.766, 24.869], [8.84, 2.265, 18.102], [0.395, 7.767, 23.344], [5.646, 7.765, 23.35], [3.059, 6.015, 24.445], [3.058, 2.518, 24.448], [4.208, 7.765, 24.873], [7.567, 5.69, 20.635], [3.06, 9.515, 24.447], [7.052, 2.516, 22.867], [7.015, 0.767, 24.82], [9.24, 6.597, 16.572], [1.364, 10.448, 16.239], [0.248, 0.653, 16.976], [7.286, 4.067, 13.524], [8.11, 7.06, 12.409], [6.824, 0.982, 16.297], [4.839, 4.546, 18.434], [1.11, 4.509, 17.986], [9.373, 7.64, 14.843], [1.434, 6.699, 19.023], [4.678, 0.445, 18.25], [6.85, 2.941, 12.48], [4.219, 7.811, 20.419], [3.972, 2.117, 13.898], [3.778, 2.135, 16.491], [1.668, 5.898, 17.66], [7.98, 3.293, 14.651], [6.232, 5.039, 13.799], [4.509, 0.06, 15.291], [0.711, 6.56, 16.635], [3.751, 8.986, 19.555], [8.718, 10.05, 14.627], [0.626, 9.394, 15.24], [3.65, 1.338, 15.235], [3.087, 5.88, 17.24], [8.417, 0.639, 20.255], [9.81, 9.039, 14.427]]}, "structure_after_r2SCAN": {"cell_angstrom": [10.5, 10.5, 30.0], "elements": "O O O Si O Si Si Si O O O O O O Si O Si Si O O O O O O Si O Si O O Si Si Si O Si O O O Si Si O O O O O O O O Si O O O Si O Si O O O O O O Si O Si O Si O Si O Si O Si O O O O O O O Hf O O O O O O Hf Hf Hf O Hf O Hf O O Hf O O O O O O O O O O Hf O O Hf O O O O Hf O Hf Hf O O O O Hf O Hf O O Hf O O O Hf Hf O O Hf Hf Hf Hf O Hf Hf O O Hf P O P O O Pr O O O Pr O P O O P O O O O O O O P O O P", "tags": "10100011111111100111100011000101010111110011101110101110000000100111000011211211212212221111122212121121122211221111222221211221111121222221222111111111111111111111111111", "positions_angstrom": [[7.326, 5.844, 10.217], [4.009, 0.845, 5.721], [1.436, 1.256, 11.841], [4.506, 9.771, 5.836], [3.148, 3.468, 6.189], [2.521, 4.906, 6.785], [3.322, 4.852, 9.704], [9.241, 2.968, 9.17], [6.204, 0.808, 13.149], [9.932, 5.571, 10.684], [9.502, 2.104, 12.24], [10.394, 9.075, 12.824], [2.063, 5.607, 10.344], [6.507, 8.247, 14.114], [4.828, 1.362, 12.563], [4.399, 2.02, 8.081], [7.486, 9.611, 6.028], [3.951, 1.937, 9.689], [3.793, 0.14, 12.394], [3.06, 0.592, 9.916], [7.336, 9.343, 12.004], [7.993, 0.663, 5.886], [10.472, 0.589, 6.271], [8.596, 8.468, 5.614], [7.433, 9.927, 10.529], [4.736, 5.371, 10.253], [9.773, 7.464, 6.169], [3.448, 8.718, 5.125], [9.188, 4.302, 8.299], [2.54, 0.146, 11.394], [3.411, 1.947, 6.784], [8.482, 5.78, 11.356], [0.634, 7.739, 5.28], [0.427, 2.483, 11.546], [2.069, 1.305, 7.442], [2.087, 9.115, 11.491], [1.03, 6.718, 12.387], [6.872, 7.897, 12.593], [0.878, 5.406, 11.41], [8.136, 3.304, 10.283], [2.666, 6.396, 6.077], [0.243, 10.16, 8.667], [8.559, 9.147, 9.67], [3.079, 3.277, 9.942], [0.98, 3.928, 12.088], [9.349, 5.873, 6.097], [5.998, 9.834, 9.754], [0.806, 8.2, 11.765], [0.188, 8.035, 10.297], [8.902, 1.745, 8.165], [4.938, 1.993, 11.038], [9.834, 4.478, 6.81], [5.716, 7.386, 11.552], [8.042, 2.3, 11.547], [0.138, 2.642, 9.939], [1.863, 9.152, 6.965], [10.144, 7.732, 7.746], [6.03, 9.548, 5.255], [9.42, 3.087, 6.005], [0.948, 4.583, 6.959], [9.185, 1.55, 6.565], [3.348, 5.159, 8.142], [5.847, 6.534, 10.172], [7.209, 9.273, 7.591], [2.166, 7.961, 5.851], [7.717, 0.965, 10.753], [10.0, 8.758, 9.042], [8.624, 4.668, 12.561], [1.078, 0.036, 7.327], [4.611, 9.432, 7.434], [5.838, 8.989, 8.389], [5.655, 7.423, 8.777], [6.316, 3.861, 16.607], [6.049, 0.537, 21.113], [1.939, 4.108, 24.674], [6.543, 9.505, 18.697], [4.196, 6.293, 19.676], [4.378, 0.599, 24.724], [7.775, 2.762, 16.468], [5.965, 2.238, 18.916], [1.974, 2.362, 22.718], [6.84, 5.73, 18.961], [1.938, 0.608, 24.671], [7.19, 7.603, 24.675], [0.628, 9.382, 19.168], [5.815, 4.102, 23.201], [0.567, 4.105, 23.199], [8.484, 5.851, 24.299], [3.279, 3.954, 20.179], [10.167, 0.691, 18.979], [3.127, 0.726, 20.014], [2.1, 9.496, 20.601], [3.282, 7.661, 21.362], [4.38, 4.101, 24.725], [5.815, 0.6, 23.202], [9.628, 0.604, 24.727], [9.637, 5.663, 19.545], [1.976, 9.353, 22.717], [8.606, 3.588, 20.288], [9.631, 4.103, 24.725], [2.227, 0.87, 15.068], [5.762, 7.829, 20.938], [9.947, 2.356, 22.909], [2.57, 9.76, 16.964], [0.925, 4.196, 21.061], [8.482, 9.351, 24.3], [9.952, 9.356, 22.911], [4.699, 2.351, 22.912], [7.245, 9.469, 20.453], [6.2, 4.073, 21.081], [7.225, 5.854, 22.716], [9.95, 5.854, 22.906], [9.128, 4.545, 16.976], [7.066, 2.272, 20.533], [0.854, 7.556, 21.071], [9.967, 3.837, 18.737], [8.481, 2.353, 24.302], [4.7, 9.35, 22.909], [7.226, 9.348, 22.718], [7.19, 4.105, 24.672], [1.94, 7.602, 24.668], [6.7, 10.21, 14.654], [1.976, 5.85, 22.713], [2.28, 5.702, 20.666], [9.334, 7.692, 17.572], [4.7, 5.851, 22.909], [0.564, 0.607, 23.202], [8.443, 7.768, 20.519], [0.813, 0.57, 21.09], [0.767, 2.284, 19.206], [10.091, 7.576, 19.453], [2.147, 2.389, 20.648], [9.632, 7.601, 24.721], [8.981, 2.14, 18.054], [0.567, 7.602, 23.197], [5.818, 7.6, 23.202], [3.231, 5.85, 24.297], [3.23, 2.353, 24.3], [4.38, 7.6, 24.725], [7.762, 5.515, 20.544], [3.232, 9.35, 24.299], [7.224, 2.352, 22.719], [7.187, 0.602, 24.672], [9.528, 6.371, 16.275], [1.508, 10.392, 16.152], [0.383, 0.572, 16.892], [7.473, 4.137, 13.504], [8.247, 7.08, 12.275], [7.018, 0.92, 16.152], [5.057, 4.419, 18.371], [1.29, 4.334, 17.863], [9.585, 7.595, 14.65], [1.613, 6.557, 18.804], [4.799, 0.333, 18.184], [6.925, 3.011, 12.515], [4.379, 7.667, 20.278], [4.097, 2.126, 13.902], [3.932, 2.052, 16.494], [1.889, 5.688, 17.488], [8.237, 3.366, 14.578], [6.494, 5.17, 13.836], [4.648, 0.019, 15.218], [0.993, 6.301, 16.374], [3.913, 8.837, 19.411], [8.854, 10.008, 14.553], [0.788, 9.366, 15.119], [3.791, 1.3, 15.215], [3.324, 5.62, 17.124], [8.561, 0.507, 20.168], [9.961, 9.026, 14.317]]}, "notes_on_the_results": {"known_limit": "Where our DFT code holds a lanthanide's 4f shell in the core, it uses pslibrary's PAW files with an added f projector. That projector was set by agreement with VASP, so a repeat in VASP isn't wholly independent. "}, "run_times": ["melt and quench of 2 cells with the learned potential PET-MAD, 64 runs (170 atoms): 2,153 to 7,219 s each on 4 vCPUs (AMD EPYC, Intel Xeon).", "r²SCAN relaxation in our DFT code, 128 runs (170 atoms): 154 to 1,458 s each on 16 vCPUs (AMD EPYC, Intel Xeon).", "HSE06 single point in our DFT code, 4 runs (170 atoms): 589 to 889 s each on 16 vCPUs (AMD EPYC, Intel Xeon)."]}